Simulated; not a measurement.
{"formula": "Y7GeS5", "space_group": "Cmcm", "property": "relaxed structure and formation energy", "method": {"name": "r²SCAN", "program": "dft", "known_error": "On compounds other than oxides and halides in our tests, it missed measured formation enthalpies by 0.06 eV per atom and volumes by 1.6% on average. Its competing phases and elements may have used any of our builds. Put on one zero, their energies agreed within 0.13 meV per atom in nine of ten, but about one magnetic run in fifty ended in another state."}, "notes": ["A learned potential took the relaxation's first steps, and DFT finished it. No distortion of lower symmetry was looked for, except any that an order of spins or orbitals brings, so the crystal may be unstable against one.", "The hull is built from a list of measured and predicted phases of these elements, in the same method. Most of those were relaxed by a learned potential and then loosely by DFT, which in a few left the potential's cell as it was.", "In our tests the cohesive energies of 22 transition metals missed by 0.4 eV per atom on average, and a compound carries its elements' errors in proportion.", "The states at the Fermi level are averaged over about 0.1 eV.", "A label such as Y1 counts that element's sites, in the structure's order.", "The formation energy is relative to hcp Y (ferromagnetic in r²SCAN, unlike the real metal; the moments lower that metal by about 40 meV per Y atom), diamond Ge and orthorhombic S₈.", "Our list of phases has no other structure of this formula, so none was compared."], "values": {"formation_energy_eV_per_atom": -1.934, "energy_above_hull_meV_per_atom": 20, "cohesive_energy_eV_per_atom": 5.59, "band_gap_eV": 0.0, "states_at_fermi_level_per_eV_per_atom": 0.48, "unenhanced_sommerfeld_coefficient_mJ_per_K2_per_mol_of_atoms": 1.13, "density_g_per_cm3": 4.86, "volume_Å3_per_atom": 22.5, "magnetic_order": "none", "dimensions_of_bonding": 3, "is_polar": false, "nearest_neighbours_Å": {"Y–S": 2.7, "Y–Ge": 2.88}, "neighbours": {"Y1": "2 S at 2.71 Å and 2 Ge at 2.88 Å [YS₂Ge₂, with angles of 87, 106 and 136°]", "Y2": "5 S (2 at 2.75, 2 at 2.77 and 1 at 2.90 Å) and 1 Ge at 3.42 Å [YS₅ square pyramid]", "Y3": "3 S (1 at 2.72 and 2 at 2.78 Å), 2 Ge at 3.00 Å and 1 Y at 3.35 Å", "Y4": "6 S at 2.70 to 2.79 Å [YS₆ octahedron]", "Ge": "8 Y (2 at 2.88, 4 at 3.00 and 2 at 3.42 Å)", "S1": "6 Y (4 at 2.79 and 2 at 2.90 Å)", "S2 and S3": "6 Y at 2.70 to 2.78 Å"}, "shortest_distances_of_other_pairs_Å": {"Ge–Ge": 3.95}, "lowest_mixture_of_other_formulas": [{"formula": "Y4GeS3", "space_group": "I4/mmm", "share_of_atoms": 0.615, "formation_energy_eV_per_atom": -2.038, "structure_is_by_analogy": true}, {"formula": "Y6S5", "space_group": "C2/m", "share_of_atoms": 0.339, "formation_energy_eV_per_atom": -2.068, "structure_is_from": "Alexandria"}, {"formula": "Y", "share_of_atoms": 0.046}], "energy_above_that_mixture_meV_per_atom": 20}, "structure": {"cell": {"a": 3.948, "b": 12.797, "c": 23.157}, "sites": [["Y", "4c", 0, 0.4667, 0.25], ["Y", "8f", 0, 0.0942, 0.6138], ["Y", "8f", 0, 0.185, 0.1777], ["Y", "8f", 0, 0.3614, 0.537], ["Ge", "4c", 0, 0.8029, 0.25], ["S", "4a", 0, 0, 0], ["S", "8f", 0, 0.2745, 0.0711], ["S", "8f", 0, 0.4533, 0.6419]], "relaxed_in": "r²SCAN", "before_relaxation": {"source": "a calculated one from the Alexandria database", "space_group": "Cmcm", "cell": {"a": 3.956, "b": 12.823, "c": 23.21}, "sites": [["Y", "4c", 0, 0.4666, 0.25], ["Y", "8f", 0, 0.0931, 0.6132], ["Y", "8f", 0, 0.1849, 0.1775], ["Y", "8f", 0, 0.3626, 0.5369], ["Ge", "4c", 0, 0.8026, 0.25], ["S", "4a", 0, 0, 0], ["S", "8f", 0, 0.2742, 0.0712], ["S", "8f", 0, 0.453, 0.6422]]}}, "notes_on_the_results": {"notes": ["Through its 2 to 6 S, each Y shares edges with 0 to 12 Y, and corners with 6 to 10 Y (Y–S–Y 86 to 180°). That count leaves out Ge.", "No lower state came from starting with parallel or opposed spins."]}, "run_times": {"relaxation_and_ground_state": ["The learned potential PET-MAD, first guess at the structure, which DFT may not use (26 atoms): 15 s on 4 vCPUs (AMD EPYC).", "r²SCAN single point, 2 runs (26 atoms): 33 s (54 k-points, light settings) and 54 s (20 k-points, spin-polarised) on 4 vCPUs.", "r²SCAN single point, 12 runs: from 12 s (26 atoms, 80 k-points, light settings) to 87 s (52 atoms, 40 k-points, spin-polarised, light settings) on 16 vCPUs (AMD EPYC), summing to 5.7 min.", "r²SCAN relaxation, 2 runs (26 atoms, 5 steps): 27 s (80 k-points) and 33 s (216 k-points) on 16 vCPUs (AMD EPYC).", "r²SCAN single point with band energies (26 atoms, 80 k-points, bands at 90 k-points): 36 s on 16 vCPUs (AMD EPYC).", "Together these used 2.1 vCPU-hours."]}}